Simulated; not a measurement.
{"formula": "BaSnO3", "space_group": "Pm-3m", "property": "barrier to an ion's migration", "of": {"ion": "Ba", "charge": 2, "mechanism": "vacancy", "path": "the easiest"}, "method": {"name": "HSE06 in a supercell, on paths from nudged elastic bands in the learned potential PET-MAD", "program": "The DFT code, with UPET 0.3.1 and ASE 3.30 for the paths", "known_error": ""}, "notes": ["The barrier is the least energy, above the lowest form of one isolated vacancy, at which the hops that were found join into an endless path. The energy to make the vacancy, its binding to other defects, and zero-point motion are left out.", "The supercell has 80 atoms and repeats every 11.7 Å, with the crystal's lattice held. The vacancy is made by removing Ba²⁺, against a uniform background charge, so no polaron goes with it. The lattice is r²SCAN's, and HSE06's own could give another barrier. The potential has no notion of charge, so its own energies may be those of another charge.", "The potential's own figures and the size corrections come from structures that the learned potential PET-MAD relaxed and DFT didn't. The potential was trained on r²SCAN, and has no notion of charge.", "Each energy has its own size correction, for the strain between the defect and its periodic copies, which the potential finds in a cell of 320 atoms. By a sum over point charges, the charge's interaction with its copies makes the barrier too high by about 0.8 eV divided by the static permittivity, which wasn't calculated.", "HSE06 samples the supercell's whole zone with one special k-point.", "Fixed settings of the search for hops, unless a run says otherwise: BFGS relaxes the defect's forms to 0.015 eV/Å or for 150 steps, whichever comes first. Each hop is first relaxed halfway along, in up to 5 of the roomiest ways past the atoms in between. Only hops that may bear on a barrier, and a few more, get a band, by one of those ways. Another way gets one only if its middle lies below that band's top, so a lower way can be missed. A band starts with 5 to 9 images between its ends, and has springs of 1 eV/Å² and the improved tangent. FIRE moves it to 0.3 eV/Å or for 25 steps, and then, with its top image climbing and looser limits for the others, to 0.04 eV/Å or for 80 steps. A band that passes a resting place is split there. A top image that hasn't settled is then moved on its own, by BFGS. A hop is given up if its ends relax to other places, if over 0.12 eV/Å is left on its top image, or if an atom jumps over 2.2 Å between images. In a larger cell BFGS relaxes each form and saddle to 0.01 eV/Å or for 110 steps, with a saddle kept from moving along its unstable mode, or along its band if none is found. It counts as lost there if its fastest atom's distance to one of its 4 nearest neighbours changes by over 0.3 Å. Any band still running 120 minutes into the search is stopped, and so is any relaxation at 180 minutes.", "Fixed settings of the denser bands in PET-MAD: up to 12 hops that still have no saddle, and may decide the easiest path or the barrier that was asked for, get such bands from two starts, and keep the lower. Those have 7 to 35 images between their ends, whatever number the run has set, and springs of 5 eV/Å². FIRE moves them whole for up to 250 steps, and only then do their top images climb, by BFGS. They are given up 220 minutes into the search, and in this potential the search's other two limits on time are 180 minutes longer than usual.", "Fixed settings of DFT's correction of a hop: it takes up to 10 quasi-Newton steps, which start from the potential's force constants and move no atom over 0.2 Å. They end once the next is predicted to change the energy by under 0.02 eV, or 0.06 after the last that is allowed, and that change is added. A saddle whose first forces reach 0.15 eV/Å (rms) is also tested by a step off it, if any step is left. HSE06 takes its own such steps after the semilocal functional's, from that one's geometry and force constants wherever it has settled the cell.", "The values leave out spin–orbit coupling.", "The remaining notes are on the crystal's structure and ground state.", "The gap of an oxide of Zn, Cd, In or tetravalent Sn in r²SCAN is often half the real one."], "caution": "Some of these results are doubtful; see the notes after them.", "structure": {"cell": {"a": 4.131}, "sites": [["Ba", "1a", 0, 0, 0], ["Sn", "1b", 0.5, 0.5, 0.5], ["O", "3c", 0, 0.5, 0.5]], "relaxed_in": "r²SCAN", "starting_structure": "a calculated one from the Open Quantum Materials Database"}, "values": {"barrier_eV": 4.5, "path_crosses_the_crystal": "in all three directions", "hops_calculated_in_DFT": [{"between": "two Ba sites", "length_Å": 4.13, "direction": "along ⟨100⟩", "saddle_above_the_lowest_form_eV": 4.5}], "neighbours_of_the_moving_ion": {"at_the_limiting_saddle": "4 O at 2.40 Å and 4 Sn at 3.07 Å", "nearest_other_atom_there": "O at 3.63 Å", "nearest_O_there_had_they_not_moved": "2.07 Å", "nearest_O_when_it_is_on_its_lattice_site": "12 at 2.92 Å"}, "size_correction_in_the_barrier_eV": -0.14, "by_the_learned_potential_alone": {"barrier_eV": 4.81, "energies_along_the_limiting_hop_without_size_correction_eV": [0.0, 0.64, 2.26, 4.1, 4.94, 3.79, 1.98, 0.54, 0.0], "limiting_hop_bows_by_Å": 0.0}}, "ground_state": {"method": "r²SCAN", "program": "dft", "energy_above_hull_meV_per_atom": 0, "magnetic_order": "none"}, "notes_on_the_results": {"notes": ["For the vacancy, DFT's energy is that of a structure which the potential relaxed and DFT didn't, since DFT's forces on it were already small.", "For comparison, r²SCAN by the DFT code puts the limiting saddle 4.74 eV above the same form of the vacancy, with the same correction for the cell's size, where HSE06 has 4.50. r²SCAN's forces were already small for the vacancy and the saddle, which it left as the potential had relaxed them.", "On the vacancy as the potential had relaxed it, HSE06 found forces of 0.05 eV/Å (rms), for which the change from relaxing, under 0.02 eV, was only estimated. On the saddle as the potential had relaxed it, HSE06 found forces of 0.12 eV/Å (rms), and took 1 step, which moved atoms by up to 0.04 Å.", "The potential's own barrier is rough, as any over 3 eV is, since a potential learns few cells that are so squeezed.", "In the supercell the potential has 4.94 eV for the saddle that limits its own easiest path, and on the same structures, with no atom moved, a second potential, PET-OMat, has 4.89 eV.", "The search follows a limited number of forms and hops, and can miss a lower path. Of 2 candidate hops, 1 was followed to a saddle. The search dropped 1 of the 2 beforehand, for lying over about 5 eV halfway or for sliding to another resting place.", "The remaining notes are on the crystal's structure and ground state.", "The crystal's relaxation began in space group I4/mcm with 10 atoms in the primitive cell, and ended within 0.03 Å of the higher symmetry of space group Pm-3m."]}, "run_times": {"this_property": ["HSE06 single point, 4 runs: from 6 s (5 atoms, 5×5×5 k-mesh) to 76 s (79 atoms, 1 k-point, charged cell) on 16 vCPUs (Intel Xeon), summing to 3.5 min.", "The learned potential PET-MAD, relaxations and nudged elastic bands for a vacancy's hops, then single points of the smaller cell in PET-OMat (79 atoms, at least 1 path, minima and saddles relaxed again with 319 atoms): 2.2 min on 16 vCPUs (AMD EPYC).", "The learned potential PET-MAD, finite-difference Hessian to precondition DFT's steps, 2 runs (79 atoms): 81 to 82 s each on 4 vCPUs (Intel Xeon).", "r²SCAN single point, 2 runs (79 atoms, 1 k-point, charged cell): 19 to 41 s each on 4 vCPUs (Intel Xeon).", "Together these used 1.8 vCPU-hours."]}}